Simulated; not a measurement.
{"material": "amorphous SiO₂/largely crystalline HfO₂ with an oxide layer of 75% Nb and 25% Sc", "family": "dipole layers between amorphous silica and largely crystalline hafnia", "design": {"dopant": "Sc", "codopant": "Nb", "share": 75}, "added_cations_1e14_per_cm2": {"Nb": 5.44, "Sc": 1.81}, "method": "Learned potentials made this structure. NEP89 quenched the two films, and PET-MAD relaxed them, and then, with every mass set to 25 u, melted the middle of the stack at 5000 K, held it at 3200 K for 4.5 ps, cooled it to 1400 K in 9 ps and then to 100 K, and relaxed it. r²SCAN at 500 eV (PAW, Γ point, dipole correction) then relaxed it for up to 12 steps, towards 0.12 eV/Å. Atoms tagged 0 stayed where the potentials put them, and those tagged 2 moved as one body. The undoped stacks' and crystalline oxides' values were calculated beforehand in the DFT code, with the same PAW files. A threshold shift is the vacuum step of a blank, which is the same stack with a layer of HfO₂, less this stack's.", "check_against_measurements": "This method missed its check: for six elements, differences between mean shifts were 0.32 V off, where 0.25 was allowed and predicting no change gives 0.44. That supports a large change's direction, and not its size. The other quantities are unchecked. No measured shift was compared for Nb. Measured with Sc alone, in other stacks: −0.05 V for a whole film of its oxide, with fixed charge taken out (Adachi et al., ECS Transactions 11(4), 157, 2007).", "limits": "There is no silicon channel, gate metal or fixed charge, and the layer was put at the interface by hand. The potentials have no explicit long-range electrostatics. PET-MAD's energies favour large dipoles more than r²SCAN's do, so it probably exaggerates differences between layers. The slab's free faces can set its gap. The melt's height is fixed by an assumed volume for each oxide, which the added thickness mostly repeats.", "note": "This is one small glass. Its step scatters from glass to glass by 0.6 to 1.2 V, depending on the layer, so only the mean of many is a prediction. A state's shares are as the DFT code divides it among the atoms, and another division would give other shares.", "zero_of_the_shifts": "The blank only adds HfO₂ to HfO₂, which should shift nothing, yet its vacuum step lies 0.26 ± 0.05 V from that of the stack with no layer, for an unknown cause. So the zero of these shifts is unsure by about that much, and those from the blank were mostly more negative than the measured ones. This layer's mean shift is negative from the blank and positive from the stack with no layer, so the calculation doesn't show which way it moves a threshold.", "threshold_shift_of_all_cells_V": {"mean": -0.205, "standard_error": 0.066, "cells": 126, "mean_from_the_stack_with_no_layer": 0.056}, "r2SCAN": {"vacuum_step_hafnia_less_silica_eV": -1.333, "slab_gap_eV": 2.879, "highest_filled_state_shares": {"O": 0.95, "Si": 0.0, "Hf": 0.04, "Nb": 0.0, "Sc": 0.01}, "lowest_empty_state_shares": {"O": 0.35, "Si": 0.0, "Hf": 0.04, "Nb": 0.59, "Sc": 0.02}, "threshold_shift_V": -0.563, "largest_force_left_eV_per_angstrom": 0.115, "dopants": {"Nb": {"effective_coordination_number": 4.75, "oxygen_bond_angstrom": 1.921, "share_of_its_oxygens_on_Si": 0.26, "share_of_its_oxygens_on_Hf": 0.74}, "Sc": {"effective_coordination_number": 5.12, "oxygen_bond_angstrom": 2.05, "share_of_its_oxygens_on_Si": 0.18, "share_of_its_oxygens_on_Hf": 0.91}}, "Si_O_Si_bridges": 42, "oxygens_on_one_Si": 12, "O_O_bonds": 0}, "structure_from_the_learned_potentials": {"cell_angstrom": [10.5, 10.5, 30.0], "elements": "O O O O Si Si O Si Si Si Si O O Si O O O O Si O O O Si O O O Si Si O Si Si Si Si O O O O Si O O O Si O Si O O O O Si O O O O O O Si Si O Si O O O O O Si O O O O Si O O Hf O O O O O O O O O O O O O O Hf O Hf O Hf O O Hf O O O O O Hf Hf O Hf O O O O O Hf O Hf Hf Hf O Hf O Hf O Hf O O O O O O Hf Hf Hf O Hf O O O Hf Hf Hf O O O O Hf Hf O O Nb Sc O Nb O O O Sc O O O O O O O Nb Nb O O O O Nb Nb O O", "tags": "11100110101111110100100100100100010101110111101110000011010011101010010111211112112221122211221212112121222222211222121212121112221211212112111211111111111111111111111111", "positions_angstrom": [[2.338, 2.352, 12.742], [0.016, 10.385, 16.392], [0.708, 3.622, 10.993], [1.158, 9.436, 7.512], [10.282, 9.322, 8.318], [8.935, 5.646, 13.801], [2.009, 1.798, 18.194], [3.871, 9.848, 6.826], [2.439, 2.871, 14.291], [7.702, 5.45, 6.777], [4.088, 0.145, 9.737], [3.658, 7.095, 10.555], [1.162, 6.186, 10.892], [10.021, 8.406, 14.033], [6.96, 8.599, 12.063], [4.023, 2.552, 14.673], [6.388, 6.367, 6.578], [0.714, 0.374, 11.958], [8.786, 3.986, 9.17], [4.925, 8.612, 6.656], [10.182, 4.831, 9.088], [4.45, 1.598, 9.147], [5.206, 7.167, 7.339], [5.143, 5.004, 14.162], [5.641, 7.363, 8.904], [8.546, 9.056, 5.738], [6.41, 7.227, 12.721], [4.771, 2.083, 7.634], [7.656, 3.997, 6.043], [1.016, 4.885, 9.959], [1.164, 9.407, 5.9], [3.706, 4.853, 8.234], [9.131, 0.048, 6.141], [4.796, 4.964, 9.457], [3.899, 6.18, 7.298], [8.508, 3.478, 10.644], [9.299, 10.493, 7.77], [9.753, 3.573, 11.719], [6.642, 3.136, 16.016], [7.558, 6.404, 13.529], [9.624, 7.906, 7.857], [0.38, 9.383, 11.418], [1.786, 8.602, 11.448], [8.047, 1.678, 13.058], [5.444, 10.07, 10.476], [0.422, 7.996, 5.492], [3.063, 0.458, 10.936], [5.97, 6.299, 11.453], [5.068, 6.435, 10.118], [3.931, 3.467, 7.402], [6.352, 2.299, 7.502], [4.395, 0.877, 6.591], [0.125, 0.099, 5.434], [2.744, 9.601, 5.641], [0.963, 8.907, 14.535], [2.258, 0.779, 12.295], [9.46, 7.758, 6.222], [9.841, 8.67, 12.44], [7.792, 2.586, 6.848], [8.871, 6.288, 6.001], [9.508, 4.968, 12.478], [9.48, 2.342, 12.697], [10.092, 6.75, 14.238], [8.246, 1.367, 5.859], [6.341, 10.074, 11.84], [8.867, 2.793, 8.059], [5.236, 7.661, 13.775], [2.251, 5.004, 8.933], [7.91, 5.144, 8.383], [2.346, 7.105, 11.489], [3.472, 9.816, 8.414], [10.335, 9.416, 9.912], [2.18, 0.781, 20.025], [7.452, 5.446, 17.174], [1.493, 9.445, 24.563], [1.524, 1.805, 15.15], [10.132, 6.908, 17.205], [9.072, 4.631, 15.066], [2.773, 4.391, 18.834], [6.736, 5.947, 24.566], [2.688, 9.287, 20.915], [2.188, 6.403, 16.234], [1.808, 7.695, 22.746], [9.551, 9.45, 24.513], [9.547, 5.954, 24.52], [6.952, 0.529, 19.266], [2.83, 2.511, 20.899], [5.588, 0.697, 24.134], [4.338, 4.204, 22.553], [8.18, 5.95, 23.044], [4.616, 7.977, 18.421], [8.895, 6.181, 18.769], [4.338, 0.697, 22.548], [7.064, 4.199, 22.75], [3.634, 6.271, 14.635], [7.062, 0.698, 22.75], [8.723, 1.676, 17.521], [4.294, 5.957, 24.511], [9.895, 7.842, 19.601], [5.135, 6.037, 20.046], [5.592, 4.199, 24.138], [4.129, 7.828, 20.441], [7.062, 7.699, 22.752], [7.312, 9.041, 19.562], [1.811, 0.697, 22.746], [9.59, 0.699, 22.56], [9.55, 2.448, 24.515], [6.737, 9.449, 24.566], [1.808, 4.201, 22.74], [2.926, 9.446, 23.03], [4.295, 9.45, 24.503], [9.049, 0.997, 19.605], [0.14, 8.901, 17.966], [0.345, 0.697, 24.141], [9.589, 4.201, 22.561], [5.588, 7.698, 24.138], [8.51, 9.756, 20.871], [0.346, 4.198, 24.142], [2.059, 9.305, 17.134], [0.343, 7.696, 24.144], [0.355, 5.316, 19.805], [1.492, 5.944, 24.564], [7.16, 7.199, 18.82], [1.493, 2.451, 24.557], [0.378, 10.383, 19.381], [4.008, 0.516, 19.431], [8.475, 3.576, 16.829], [2.928, 5.948, 23.033], [8.178, 9.449, 23.042], [4.295, 2.449, 24.502], [5.484, 0.865, 20.613], [6.736, 2.448, 24.562], [3.747, 0.193, 15.842], [5.657, 9.144, 20.703], [8.18, 2.448, 23.04], [0.896, 7.017, 20.629], [2.927, 2.45, 23.028], [8.318, 2.303, 20.914], [8.641, 9.52, 17.986], [9.59, 7.696, 22.56], [2.795, 6.185, 20.974], [4.252, 4.146, 20.292], [8.423, 10.491, 16.133], [4.337, 7.697, 22.55], [6.373, 9.834, 15.832], [5.699, 3.314, 14.484], [0.458, 5.572, 15.848], [3.642, 8.234, 15.46], [4.89, 9.644, 14.804], [7.596, 0.613, 11.913], [8.446, 5.804, 20.811], [1.941, 7.586, 18.909], [9.353, 4.002, 20.618], [0.222, 3.932, 17.006], [2.165, 4.431, 14.613], [0.185, 2.482, 19.873], [5.442, 10.464, 13.157], [5.373, 4.153, 18.474], [8.752, 4.129, 18.7], [8.806, 8.958, 14.891], [1.258, 3.416, 18.547], [1.805, 10.428, 15.42], [2.698, 6.652, 12.983], [2.744, 10.425, 13.6], [8.207, 1.221, 14.584], [4.59, 6.202, 16.649], [5.79, 5.856, 18.073], [3.109, 7.691, 17.326], [5.57, 2.773, 20.689], [6.835, 2.811, 13.069]]}, "structure_after_r2SCAN": {"cell_angstrom": [10.5, 10.5, 30.0], "elements": "O O O O Si Si O Si Si Si Si O O Si O O O O Si O O O Si O O O Si Si O Si Si Si Si O O O O Si O O O Si O Si O O O O Si O O O O O O Si Si O Si O O O O O Si O O O O Si O O Hf O O O O O O O O O O O O O O Hf O Hf O Hf O O Hf O O O O O Hf Hf O Hf O O O O O Hf O Hf Hf Hf O Hf O Hf O Hf O O O O O O Hf Hf Hf O Hf O O O Hf Hf Hf O O O O Hf Hf O O Nb Sc O Nb O O O Sc O O O O O O O Nb Nb O O O O Nb Nb O O", "tags": "11100110101111110100100100100100010101110111101110000011010011101010010111211112112221122211221212112121222222211222121212121112221211212112111211111111111111111111111111", "positions_angstrom": [[2.45, 2.206, 12.698], [-0.112, 10.283, 16.402], [0.73, 3.55, 10.966], [1.158, 9.436, 7.512], [10.282, 9.322, 8.318], [8.899, 5.588, 13.782], [1.773, 1.382, 18.047], [3.871, 9.848, 6.826], [2.574, 2.705, 14.244], [7.702, 5.45, 6.777], [4.137, 0.12, 9.716], [3.655, 7.064, 10.565], [1.176, 6.103, 10.939], [9.967, 8.334, 14.006], [6.945, 8.525, 11.985], [4.136, 2.292, 14.625], [6.388, 6.367, 6.578], [0.781, 0.275, 12.012], [8.786, 3.986, 9.17], [4.925, 8.612, 6.656], [10.186, 4.82, 9.105], [4.45, 1.598, 9.147], [5.206, 7.167, 7.339], [5.227, 4.873, 14.192], [5.641, 7.363, 8.904], [8.546, 9.056, 5.738], [6.389, 7.183, 12.683], [4.771, 2.083, 7.634], [7.656, 3.997, 6.043], [1.027, 4.84, 9.964], [1.164, 9.407, 5.9], [3.706, 4.853, 8.234], [9.131, 0.048, 6.141], [4.802, 4.95, 9.441], [3.899, 6.18, 7.298], [8.524, 3.457, 10.639], [9.299, 10.493, 7.77], [9.781, 3.491, 11.701], [6.672, 2.92, 15.991], [7.566, 6.38, 13.452], [9.624, 7.906, 7.857], [0.377, 9.32, 11.427], [1.761, 8.512, 11.48], [8.11, 1.577, 13.027], [5.53, 10.07, 10.391], [0.422, 7.996, 5.492], [3.128, 0.312, 10.944], [5.952, 6.229, 11.437], [5.065, 6.419, 10.107], [3.931, 3.467, 7.402], [6.352, 2.299, 7.502], [4.395, 0.877, 6.591], [0.125, 0.099, 5.434], [2.744, 9.601, 5.641], [0.898, 8.891, 14.492], [2.344, 0.623, 12.312], [9.46, 7.758, 6.222], [9.792, 8.629, 12.42], [7.792, 2.586, 6.848], [8.871, 6.288, 6.001], [9.544, 4.844, 12.532], [9.54, 2.224, 12.638], [10.08, 6.678, 14.215], [8.246, 1.367, 5.859], [6.359, 10.014, 11.794], [8.867, 2.793, 8.059], [5.223, 7.598, 13.746], [2.251, 5.004, 8.933], [7.91, 5.144, 8.383], [2.357, 7.033, 11.521], [3.472, 9.816, 8.414], [10.353, 9.413, 9.915], [1.907, 0.551, 19.968], [7.386, 4.874, 17.599], [1.244, 9.164, 24.559], [1.571, 1.697, 15.077], [10.031, 6.694, 17.212], [8.886, 4.64, 15.091], [2.26, 4.029, 18.862], [6.486, 5.666, 24.561], [2.384, 8.929, 20.914], [2.162, 6.195, 16.222], [1.558, 7.414, 22.742], [9.301, 9.169, 24.509], [9.298, 5.673, 24.516], [6.702, 0.325, 19.233], [2.632, 2.213, 20.916], [5.338, 0.416, 24.13], [4.088, 3.924, 22.549], [7.93, 5.67, 23.04], [4.517, 7.842, 18.438], [8.818, 5.938, 18.982], [4.088, 0.416, 22.544], [6.814, 3.918, 22.746], [3.651, 6.068, 14.634], [6.813, 0.418, 22.745], [8.63, 1.512, 17.572], [4.044, 5.676, 24.507], [9.725, 7.675, 19.575], [4.936, 5.767, 20.026], [5.342, 3.918, 24.133], [3.936, 7.566, 20.412], [6.812, 7.418, 22.748], [6.998, 8.823, 19.46], [1.561, 0.416, 22.742], [9.34, 0.418, 22.555], [9.3, 2.168, 24.51], [6.487, 9.168, 24.562], [1.559, 3.92, 22.736], [2.676, 9.166, 23.026], [4.045, 9.169, 24.499], [8.826, 0.687, 19.631], [-0.07, 8.689, 17.896], [0.096, 0.416, 24.136], [9.34, 3.92, 22.556], [5.338, 7.417, 24.134], [8.212, 9.464, 20.817], [0.096, 3.917, 24.137], [1.862, 9.073, 17.115], [0.094, 7.415, 24.14], [0.102, 5.364, 20.292], [1.242, 5.663, 24.56], [7.045, 6.963, 18.753], [1.243, 2.17, 24.553], [0.165, 10.07, 19.394], [3.753, 0.218, 19.445], [8.519, 3.381, 16.793], [2.679, 5.668, 23.028], [7.928, 9.168, 23.038], [4.045, 2.169, 24.498], [5.225, 0.639, 20.602], [6.487, 2.168, 24.557], [3.596, -0.01, 15.937], [5.434, 8.91, 20.73], [7.93, 2.168, 23.036], [0.816, 7.079, 20.676], [2.677, 2.169, 23.024], [8.161, 2.079, 20.87], [8.44, 9.344, 17.933], [9.341, 7.415, 22.556], [2.636, 5.94, 20.978], [3.906, 3.879, 20.263], [8.282, 10.361, 16.1], [4.088, 7.416, 22.546], [6.237, 9.808, 15.692], [5.765, 3.162, 14.453], [0.357, 5.495, 15.871], [3.617, 8.061, 15.463], [4.723, 9.559, 14.702], [7.65, 0.505, 11.901], [8.072, 5.313, 20.715], [1.903, 7.328, 18.873], [9.396, 3.681, 20.642], [0.219, 3.582, 16.559], [2.402, 4.273, 14.534], [0.104, 2.083, 19.86], [5.412, 10.368, 13.073], [4.893, 3.898, 18.422], [9.431, 3.943, 18.56], [8.741, 8.824, 14.898], [0.916, 2.991, 18.271], [1.708, 10.339, 15.488], [2.728, 6.576, 13.006], [2.833, 10.272, 13.629], [8.278, 1.122, 14.559], [4.606, 6.032, 16.673], [5.643, 5.533, 18.158], [3.034, 7.539, 17.294], [5.288, 2.554, 20.637], [6.922, 2.721, 13.034]]}, "run_times": ["melt and quench of 2 cells with the learned potential PET-MAD, 64 runs (170 atoms): 2,147 to 6,907 s each on 4 vCPUs (AMD EPYC, Intel Xeon).", "r²SCAN relaxation, 126 runs (170 atoms): 148 to 974 s each on 16 vCPUs (AMD EPYC, Intel Xeon).", "HSE06 single point, 4 runs (170 atoms): 543 to 800 s each on 16 vCPUs (AMD EPYC, Intel Xeon)."]}